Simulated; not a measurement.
{"formula": "BiSbTeSe2", "space_group": "R3m", "property": "relaxed structure and ground state", "method": {"name": "PBE0", "program": "dft", "in_general": "The crystal is relaxed with density functional theory in a plane-wave PAW code, using PBE0, a hybrid functional with a quarter of exact exchange, with spin. DFT starts from a learned potential's guess (PET-MAD or PET-OMat) where that lies near the starting structure, and from the starting structure too where the guess goes far. A few collinear magnetic orders are tried wherever a moment survives, and the relaxation keeps the starting symmetry unless such an order lowers it. All this is at 0 K, for perfectly ordered crystals, without zero-point energy, spin–orbit coupling, a Hubbard U or long-range dispersion forces. Here r²SCAN relaxes each crystal first and searches its magnetic orders. PBE0 then relaxes it again on a coarser k-mesh, and its energy is corrected to the usual mesh by the change that r²SCAN shows between the two. In HSE06, where we tested it, that leaves an error of about 2 meV per atom in an insulator, and up to 20 in a metal. Where both functionals give a crystal no moments and a gap of over 0.15 eV, and r²SCAN shows that the coarser mesh displaces its structure, that is corrected in the same way.", "caveats": ["Spin–orbit coupling, which is left out, may narrow or close this gap. In our tests on 266 insulators with bismuth, pooled over methods from PBE and r²SCAN to hybrids and G₀W₀, it took 0.45 eV off the gap in the median, and up to 1.7.", "The real crystal has Bi and Sb mixed on one site, and Te and Se on another. This is an ordered model of it, with one element in each plane."]}, "structure": {"cell": {"a": 4.173, "c": 31.225}, "sites": [["Bi", "3a", 0, 0, 0], ["Sb", "3a", 0, 0, 0.2137], ["Te", "3a", 0, 0, 0.8253], ["Se", "3a", 0, 0, 0.3824], ["Se", "3a", 0, 0, 0.6057]], "relaxed_in": "PBE0", "starting_structure": "a calculated one, made by putting other elements into a structure from the Materials Project or the Crystallography Open Database and relaxing it with the learned potential PET-OMat", "before_relaxation": {"space_group": "R3m", "cell": {"a": 4.245, "c": 30.611}, "sites": [["Bi", "3a", 0, 0, 0], ["Sb", "3a", 0, 0, 0.2125], ["Te", "3a", 0, 0, 0.8232], ["Se", "3a", 0, 0, 0.3838], ["Se", "3a", 0, 0, 0.6046]]}}, "values": {"volume_Å3_per_atom": 31.39, "density_g_per_cm3": 6.52, "formation_energy_eV_per_atom": -0.283, "band_gap_eV": 1.5, "least_direct_gap_eV": 1.54, "magnetic_order": "none"}, "notes_on_the_results": {"notes": ["Relaxed BiSbTeSe₂: space group R3m, 5 atoms in the primitive cell, 31.39 Å³ per atom, 6.52 g/cm³", "Neighbours: Bi has 6 Se (3 at 2.85 and 3 at 3.07 Å) [BiSe₆ octahedron, angles 86 to 94°]. Sb has 3 Te at 2.96 Å and 3 Se at 3.03 Å [SbTe₃Se₃ octahedron]. Te has 3 Sb at 2.96 Å. Se1 has 3 Bi at 2.85 Å. Se2 has 3 Sb at 3.03 Å and 3 Bi at 3.07 Å.", "The strongest bonds, judged by their lengths, form layers, and the shortest contact between those is Te–Se at 4.19 Å.", "Formation energy: −0.283 eV per atom, from rhombohedral Bi (space group R-3m), rhombohedral Sb (space group R-3m), trigonal Te (space group P3_121) and trigonal Se (space group P3_121).", "Magnetism: no moments.", "r²SCAN had relaxed the crystal to 31.17 Å³ per atom.", "Band gap (PBE0): 1.50 eV, indirect, from a point near k = (0, 0.12, 1.12) to Γ. The least direct gap is 1.54 eV, at Γ. Spin–orbit coupling, which is left out, may narrow or close this gap. In our tests on 266 insulators with bismuth, pooled over methods from PBE and r²SCAN to hybrids and G₀W₀, it took 0.45 eV off the gap in the median, and up to 1.7. On this structure r²SCAN's gap is 0.82 eV, and its least direct gap is 0.86 eV. Here k is in the reciprocal axes of the conventional cell."]}, "run_times": {"this_calculation": ["r²SCAN single point, 3 runs (5 atoms): from 7 s (169 k-points) to 11 s (392 k-points) on 4 vCPUs, summing to 29 s.", "r²SCAN relaxation, 2 runs (5 atoms): 21 s (121 k-points, 8 steps) and 31 s (338 k-points, 7 steps) on 4 vCPUs (AMD EPYC).", "PBE0 relaxation (5 atoms, 169 k-points, 8 steps): 3.7 min on 16 vCPUs (Intel Xeon).", "r²SCAN single point with band energies, 3 runs (5 atoms, 169 k-points): from 10 s (bands at 25 k-points) to 31 s (bands at 11 k-points) on 4 vCPUs (Intel Xeon), summing to 57 s.", "PBE0 single point (5 atoms, 100 k-points): 37 s on 16 vCPUs (Intel Xeon).", "PBE0 single point with band energies (5 atoms, 100 k-points, bands at 5 k-points): 3.7 min on 16 vCPUs (Intel Xeon).", "Together these used 2.3 vCPU-hours."]}}